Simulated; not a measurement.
{"formula": "CsFeMo2O8", "space_group": "P-3", "property": "electronic permittivity and Born charges", "method": {"name": "HSE06 perturbation theory, with the ions held, on the structure from r²SCAN+U (U = 2.5 eV on Fe and 2.7 eV on Mo), in its magnetic order and averaged over that order's domains", "program": "dft", "known_error": "In our tests of HSE06 on 15 magnetic insulators, beside four in which it gave no value or didn't finish, the electronic permittivity was typically 6% from the measured one, and no crystal's mean error was much over 10%, except in two compounds of Eu, whose values were 20 and 51% too high."}, "notes": ["The indices and the reflectance, at normal incidence, hold well below the gap and above the vibrations, and the polarisability is by Clausius and Mossotti's relation. A single permittivity is a mean over directions, and the single index and the reflectance follow from the mean electronic permittivity. The principal indices are listed lowest first, and the birefringence is their spread.", "Tensors have x along a and y in the plane of a and b, and a Born tensor is that of the atom at its site's listed position, with a row for each direction of the field. An element's sites are numbered in the structure's order.", "The structure's stability wasn't tested in HSE06.", "The remaining notes are on the crystal's structure and ground state.", "In our tests on oxides, the gap in r²SCAN with a U missed measured ones by 0.5 eV on average, and was about as often too wide as too narrow.", "r²SCAN+U can choose the wrong magnetic order, or give one to a crystal that really has none."], "structure": {"cell": {"a": 5.567, "c": 8.219}, "sites": [["Cs", "1a", 0, 0, 0], ["Fe", "1b", 0, 0, 0.5], ["Mo", "2d", "1/3", "2/3", 0.2928], ["O", "2d", "1/3", "2/3", 0.083], ["O", "6g", 0.0882, 0.3248, 0.3577]], "relaxed_in": "r²SCAN+U (U = 2.5 eV on Fe and 2.7 eV on Mo)", "starting_structure": "a calculated one from the Materials Project"}, "values": {"electronic_permittivity": 3.2, "refractive_index": 1.79, "principal_refractive_indices": [1.725, 1.821, 1.821], "birefringence": 0.096, "reflectance_below_the_gap": 0.08, "electronic_polarisability_Å3_per_formula_unit": 22.3, "electronic_permittivity_tensor": [[3.32, 0, 0], [0, 3.32, 0], [0, 0, 2.98]], "born_charges_e": [{"site": "Cs", "mean": 1.36, "tensor": [[1.3, 0.03, 0], [-0.03, 1.3, 0], [0, 0, 1.49]]}, {"site": "Fe", "mean": 4.99, "tensor": [[5.49, 1.01, 0], [-1.01, 5.49, 0], [0, 0, 3.98]]}, {"site": "Mo", "mean": 4.36, "tensor": [[4.64, -0.5, 0], [0.5, 4.64, 0], [0, 0, 3.81]]}, {"site": "O1", "mean": -1.38, "tensor": [[-0.7, -0.01, 0], [0.01, -0.7, 0], [0, 0, -2.76]]}, {"site": "O2", "mean": -2.05, "tensor": [[-0.89, -0.27, 0.05], [-0.27, -4.0, 1.36], [0.07, 1.04, -1.26]]}]}, "ground_state": {"method": "r²SCAN+U", "program": "dft", "energy_above_hull_meV_per_atom": 0, "magnetic_order": "antiferromagnetic"}, "run_times": {"this_property": ["HSE06 single point (24 atoms, 12 k-points, spin-polarised): 36 s on 16 vCPUs (AMD EPYC).", "HSE06 DFPT permittivity and Born charges with their ground state (24 atoms, 12 k-points, further k-points of its own for the field's response, spin-polarised): 6.4 min on 32 vCPUs (AMD EPYC).", "Together these used 3.6 vCPU-hours."]}}